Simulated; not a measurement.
{"step": "CH3Cl* → CH3* + Cl*", "face": "W(110)", "about": "Part of a network of reactions for the thermal atomic layer deposition of W on itself. The slab was cut from the crystal at rev-vdW-DF2's lattice (a = 3.172 Å), and is 6.7 Å thick, with its lowest 50% of atoms held. In rev-vdW-DF2's tests of this slab with Cl, CO and an adatom, a finer k-mesh than the energies' moved an energy of adsorption by up to 0.04 eV (2.1%), a wider cell (where the site was the same) by 0.010 eV (0.5%), and more held layers by 0.02 eV (0.8%), where the percentages are of those energies' mean size.", "method": "Plane-wave PAW DFT in our DFT code. rev-vdW-DF2 made the structures and vibrations, from starts that learned potentials proposed, and r²SCAN+rVV10, optB88-vdW and RPBE are single points on those structures. optB88-vdW is close kin to rev-vdW-DF2, so their agreement shows little, and RPBE has no dispersion, so it binds large fragments too weakly. A star marks what is adsorbed. Each fragment is alone in its cell on a clean face, where a film that grows is crowded and rough. Energies are electronic, with no zero-point energy unless they say so. The slab is W64, with its lowest 32 atoms held, in a cell of 1.14 nm² by 25 Å, with a dipole correction. Its k-mesh is 3×3 for structures and 3×3 for energies, which are extrapolated from a Gaussian smearing of 0.2 eV. Each energy had a search for lower electronic states. rev-vdW-DF2's also tested for a magnet, and the other methods have spin only where it found one. Wavenumbers are with the slab held still, so by the reduced mass the stretch of a bond to one of its atoms is too low, by up to about half where that atom is much the lighter. Reactants and products are each at their lowest found, and apart, from runs that aren't among those timed here. Free molecules and solids were relaxed in rev-vdW-DF2 too, in cells and meshes of their own, and each method has one cutoff for them and the slab. Atoms count as bonded within 1.22 times the sum of their covalent radii plus 0.1 Å, and hollows of different stacking aren't told apart.", "search": "The learned potential PET-MAD began 18 scans and 40 guesses with the bonds half made, and refined the lowest, which it also tried at 24 other places. Another learned potential climbed from 32 copies of the lowest tops. DFT tried 3 of the lowest paths, and a lower one may exist. Moves between sites and conformers are taken to be faster than the step. One calculator jumped between all these structures, which is the likely cause of any warning on its trajectory's energy.", "known_errors": ["Against 15 barriers of small molecules on Ru, Rh, Ir and NiAl, derived from measurements (three are those of functionals that match molecular beams, one of them RPBE), the mean absolute error was 0.41 eV (46% of the mean size) in rev-vdW-DF2, 0.50 (55%) in r²SCAN+rVV10, 0.35 (39%) in optB88-vdW and 0.16 (18%) in RPBE. On average rev-vdW-DF2 put the 7 from the gas 0.56 eV (77%) too low, the 5 splittings on the surface 0.29 eV (31%) too low and the 3 recombinations 0.28 eV (22%) too high. In rev-vdW-DF2, 29 differences between them of over 0.2 eV (0.87 on average) were 58% off, and 86% had the right sign. So rev-vdW-DF2 missed our pass mark (0.2 eV and 25%, with differences under 50% off and 85% right in sign). RPBE met it. Trends between faces are barely tested. No measured case had a halogen, a precursor or a large ligand, or was on Mo or a silicide.", "A random 162 steps were searched again on PET-MAD alone, about three times as hard and from another seed. In rev-vdW-DF2 its top was over 0.1 eV lower (about 14% of a typical barrier) in 24, and that much higher in 11. Only 10 of the lower ones were converged saddles that lead to the products, and those were at most 0.5 eV lower.", "As a test of the program alone, VASP made r²SCAN+rVV10 single points on the same structures for 1099 steps of smaller fragments without spin. Its barriers differed from our DFT code's by a mean 0.004 eV (0.6% of their mean size), and by at most 0.03."], "outcome": "The top is a saddle that was converged on DFT's forces, with a negative curvature along its mode. DFT relaxations from its two sides gave the structures before and after it. Those could stop at 0.05 eV/Å, so either may be a shelf and no true minimum.", "top_above_the_reactants_eV": {"rev-vdW-DF2": 0.34, "r²SCAN+rVV10": 0.17, "optB88-vdW": 0.34, "RPBE": 0.44, "range": "0.27 eV, 84% of their mean size (0.17 eV without RPBE)"}, "top_above_the_free_molecule_eV": {"rev-vdW-DF2": -0.32, "r²SCAN+rVV10": -0.6, "optB88-vdW": -0.33, "RPBE": 0.37, "range": "0.97 eV, 240% of their mean size (0.28 eV without RPBE)", "signs": "differ, but only by RPBE's"}, "reaction_energy_eV": {"rev-vdW-DF2": -2.43, "r²SCAN+rVV10": -2.76, "optB88-vdW": -2.3, "RPBE": -2.06, "range": "0.70 eV, 29% of their mean size (0.46 eV without RPBE)", "signs": "agree"}, "rates": {"about": "By transition-state theory, at kT/h over the highest in free energy of the top and the two sides, with no tunnelling, diffusion or count of equivalent paths. Where two fragments meet, a constant is per site, and is to be multiplied by both coverages. The adsorbate's atoms vibrate harmonically on a rigid slab, with imaginary modes and those under 50 cm⁻¹ raised to that, which understates the entropy of what is loosely bound.", "°C": [200, 300, 400], "forward": {"rev-vdW-DF2_zero_point_change_to_the_top_eV": -0.11, "rev-vdW-DF2_prefactor_over_the_top_at_300_°C_per_s": "6.3e+12", "log10_rate_constant_per_s": {"rev-vdW-DF2": [10.2, 10.8, 11.1], "r²SCAN+rVV10": [12.0, 12.2, 12.4], "optB88-vdW": [10.2, 10.7, 11.1], "RPBE": [9.1, 9.9, 10.4], "range": [2.9, 2.3, 2.0], "range_without_RPBE": [1.8, 1.5, 1.3]}}, "backward": {"rev-vdW-DF2_zero_point_change_to_the_top_eV": 0.0, "rev-vdW-DF2_prefactor_over_the_top_at_300_°C_per_s": "3.0e+14", "log10_rate_constant_per_s": {"rev-vdW-DF2": [-15.1, -9.8, -6.1], "r²SCAN+rVV10": [-16.8, -11.2, -7.3], "optB88-vdW": [-13.7, -8.7, -5.2], "RPBE": [-12.3, -7.5, -4.1], "range": [4.5, 3.7, 3.2], "range_without_RPBE": [3.1, 2.5, 2.1]}}, "from_the_gas": {"about": "Of an ideal gas that is trapped at every collision, and then either leaves or takes this step, on 15 sites a nm².", "collisions_per_site_and_s_at_10_Pa": [11000.0, 10000.0, 9500.0], "log10_chance_per_collision": {"rev-vdW-DF2": [0.0, 0.0, -0.1], "r²SCAN+rVV10": [0.0, 0.0, 0.0], "optB88-vdW": [0.0, 0.0, -0.1], "RPBE": [-5.8, -5.0, -4.4], "range": [5.8, 5.0, 4.4], "range_without_RPBE": [0.0, 0.0, 0.1]}}}, "in_rev-vdW-DF2": {"apart": {"CH3Cl*": "Cl to 1 W", "CH3*": "C to 3 W", "Cl*": "Cl to 3 W"}, "along_the_path": {"before": {"eV_against_the_top_on_the_structures_mesh": -0.36, "parting_C1–Cl5_Å": 1.82, "bonded": "Cl to 1 W"}, "top": {"eV_against_the_top_on_the_structures_mesh": 0.0, "parting_C1–Cl5_Å": 2.43, "bonded": "Cl to 3 W"}, "after": {"eV_against_the_top_on_the_structures_mesh": -2.56, "parting_C1–Cl5_Å": 3.31, "bonded": "C to 3 W; H to 1 W (×2); Cl to 3 W"}}, "at_the_top": {"bonds_to_the_slab_Å": {"Cl5–W(s)": [2.53, 2.59, 2.6]}, "own_bonds_Å": {"C1–H2": 1.09, "C1–H3": 1.09, "C1–H4": 1.09}, "bader_charge_e": -0.48, "bader_charges_e": {"C1": -0.09, "H2": 0.05, "H3": 0.05, "H4": 0.05, "Cl5": -0.54}, "work_function_eV": {"clean": 5.02, "with_it": 4.61}, "d_band_centre_of_the_bonded_atoms_when_clean_eV": 0.0, "moment_of_the_cell_μB": 0.47, "largest_move_of_a_slab_atom_Å": 0.07, "wavenumbers_cm-1": "166i 47 73 97 128 159 212 490 507 855 1361 1363 3008 3177 3178", "structure_Å": "C1 0.00 0.00 3.54; H2 0.16 1.06 3.34; H3 0.54 -0.45 4.37; H4 -0.97 -0.42 3.26; Cl5 1.51 -1.05 1.94; W(s) 1.12 -2.74 0.02; W(s) 0.15 -0.08 0.03; W(s) 2.98 -0.11 0.02"}}, "notes": ["The top's structure and vibrations were found without spin. Its single point has spin, which lowers it by 0.03 eV in rev-vdW-DF2.", "No barrier was sought between the gas and its adsorbed state."], "doubts": ["Some of these results are doubtful; see the notes after them."], "notes_on_the_results": {"doubts": ["The top has a force of 0.39 eV/Å in the run that gave its energy."]}, "run_times": ["a search for a fragment's poses with the learned potential PET-MAD (69 atoms): 118 s on 16 vCPUs (Intel Xeon).", "a search for a step's saddles with the learned potential PET-MAD (69 atoms): 758 s on 16 vCPUs (AMD EPYC).", "rev-vdW-DF2 search for a saddle and its ends in our DFT code, with the learned potential PET-MAD choosing the steps, 2 runs (69 atoms): 798 to 1,652 s each on 16 vCPUs (AMD EPYC, Intel Xeon).", "rev-vdW-DF2 relaxation of a slab in our DFT code (64 atoms): 78 s on 16 vCPUs (Intel Xeon).", "rev-vdW-DF2 single point on a slab in our DFT code, with a search for lower electronic states, 3 runs (64 to 69 atoms): 122 to 491 s each on 16 vCPUs (AMD EPYC, Intel Xeon).", "r²SCAN+rVV10 single point on a slab in our DFT code, with a search for lower electronic states, 2 runs (64 to 69 atoms): 151 to 1,078 s each on 16 vCPUs (AMD EPYC, Intel Xeon).", "optB88-vdW single point on a slab in our DFT code, with a search for lower electronic states, 2 runs (64 to 69 atoms): 45 to 352 s each on 16 vCPUs (AMD EPYC).", "RPBE single point on a slab in our DFT code, with a search for lower electronic states, 2 runs (64 to 69 atoms): 29 to 184 s each on 16 vCPUs (AMD EPYC).", "searches for saddles and their ends with a learned potential, and not DFT (69 atoms): 30 s on one shared H100.", "rev-vdW-DF2 force constants of an adsorbate by finite differences in our DFT code (69 atoms): 702 s on 16 vCPUs (AMD EPYC)."]}